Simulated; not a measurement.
{"formula": "Ti6TaBi", "space_group": "Amm2", "property": "plasma frequency and Fermi velocity", "method": {"name": "r²SCAN", "program": "The DFT code and BoltzTraP2 26.3.1", "known_error": "In our tests on 28 metals, its plasma frequencies missed the measured ones by 13% in the median and were mostly too high, most of all in the magnets Fe and FeSn, at 1.7 and 2.6 times the measured."}, "notes": ["BoltzTraP2 interpolated the bands from 533 irreducible k-points. The sums over the Fermi surface are at 300 K, without spin–orbit coupling. The plasma frequency is Drude's, unscreened. All electrons are taken to have one mean free path λ, which isn't calculated. Correlations that make electrons heavier are left out.", "These are the figures of the magnetic order that is given, and can change much with that order.", "The remaining notes are on the crystal's structure and ground state.", "r²SCAN can give a metal moments that are too large, or that the real one lacks, and can choose the wrong order."], "caution": "The crystal's structure or ground state is in some doubt; see the notes after the results.", "values": {"plasma_frequency_eV": 1.46, "rms_fermi_velocity_1e5_m_per_s": 1.36, "resistivity_times_mean_free_path_1e-16_ohm_m2": 34.5, "lowest_plasma_frequency_eV": 1.15, "highest_plasma_frequency_eV": 1.91, "resistivity_times_mean_free_path_along_best_axis_1e-16_ohm_m2": 22.3, "resistivity_times_mean_free_path_along_worst_axis_1e-16_ohm_m2": 52.0}, "structure": {"cell": {"a": 4.687, "b": 6.571, "c": 9.51}, "sites": [["Ti", "2a", 0, 0, 0], ["Ti", "2b", 0.5, 0, 0.2312], ["Ti", "4d", 0, 0.2272, 0.2409], ["Ti", "4e", 0.5, 0.2438, 0.484], ["Ta", "2a", 0, 0, 0.4847], ["Bi", "2b", 0.5, 0, 0.7371]], "relaxed_in": "r²SCAN", "starting_structure": "a calculated one from the Alexandria database"}, "ground_state": {"method": "r²SCAN", "program": "dft", "energy_above_hull_meV_per_atom": 58, "magnetic_order": "antiferromagnetic"}, "notes_on_the_results": {"notes": ["The plasma frequency is 1.91 eV along b, 1.19 along a and 1.15 along c, with a root mean square of 1.46. On their own k-mesh, these sums have 0.81 states per eV and atom at the Fermi level.", "The resistivity times λ is 22.3 × 10⁻¹⁶ Ω m² along b, 43.5 along a and 52.0 along c, with a harmonic mean of 34.5.", "The remaining notes are on the crystal's structure and ground state.", "A non-collinear magnetic order, of which none was calculated, is likely to be lower.", "In its magnetic order, a distortion shifts atoms by up to 0.02 Å, which is averaged out in the structure that is given."]}, "run_times": {"this_property": ["r²SCAN single point with band energies, 5 runs (16 atoms, 336 k-points, spin-polarised): from 44 s (bands at 78 k-points) to 8.1 min (bands at 320 k-points) on 16 vCPUs, summing to 23 min.", "BoltzTraP2, band interpolation and Boltzmann transport, 3 runs (16 atoms, 24 bands): from 3 s (78 irreducible k-points) to 5 s (533 irreducible k-points) on 4 vCPUs, summing to 12 s.", "Together these used 6.0 vCPU-hours."]}}